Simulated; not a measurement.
{"formula": "Ba5TiN4F2", "space_group": "Amm2", "property": "band gap under pressure", "method": {"name": "r²SCAN, from cells of slightly less and more volume with the shape and atoms relaxed, at 0 K", "program": "dft", "known_error": "In our tests of r²SCAN on nine mostly stiff crystals without moments, the gap's dE/d ln V was on average 1.0 eV from the measured one and its dE/dP 7 meV per GPa, though a soft crystal's error per GPa can be many times that."}, "values": {"gap_slope_with_pressure_meV_per_GPa": 26.4, "gap_slope_with_log_volume_eV": -1.6, "least_direct_gap_slope_with_log_volume_eV": -1.71, "hydrostatic_bulk_modulus_GPa": 60.5}, "structure": {"cell": {"a": 7.783, "b": 10.2, "c": 6.37}, "sites": [["Ba", "2a", 0, 0, 0], ["Ba", "8f", 0.2824, 0.1815, 0.4902], ["Ti", "2b", 0.5, 0, 0.011], ["N", "4c", 0.2924, 0, 0.1878], ["N", "4e", 0.5, 0.1548, 0.8295], ["F", "4d", 0, 0.2187, 0.7577]], "relaxed_in": "r²SCAN", "starting_structure": "a calculated one from the Alexandria database"}, "ground_state": {"method": "r²SCAN", "program": "dft", "energy_above_hull_meV_per_atom": 83, "band_gap_eV": 1.03, "magnetic_order": "none"}, "notes_on_the_results": {"notes": ["With 2% less and more volume (steps of 0.02 in ln V), and the shape and atoms relaxed, the pressure changes by +1.26 and −1.16 GPa, which is a bulk modulus of 60.5 GPa. Each 1% of volume changes a by 0.29%, b by 0.44% and c by 0.27%.", "The r²SCAN gap changes by +33 meV when squeezed and by −31 meV when stretched, so dE/d ln V is −1.60 eV and dE/dP is 26.4 meV per GPa.", "The least direct gap changes by +35 meV when squeezed and by −34 meV when stretched, so its dE/d ln V is −1.71 eV and its dE/dP is 28.3 meV per GPa.", "The remaining notes are on the crystal's structure and ground state.", "At its size, the gap in r²SCAN is typically 20 to 40% too narrow, by our tests, and can be under half the real one."]}, "run_times": {"this_property": ["r²SCAN relaxation in a fixed cell, 8 runs (12 atoms, 144 k-points): from 9 s (2 steps) to 26 s (4 steps) on 16 vCPUs, summing to 2.1 min.", "r²SCAN single point with band energies, 3 runs (12 atoms, bands at 39 k-points): from 28 s (48 k-points) to 38 s (96 k-points) on 4 vCPUs (Intel Xeon), summing to 94 s.", "Together these used 40 vCPU-minutes."]}}